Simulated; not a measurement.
{"formula": "Ba6NiPd", "space_group": "P-31c", "property": "electric field gradients and quadrupole couplings", "method": {"name": "r²SCAN", "program": "our DFT code", "known_error": "These runs use our DFT code's usual PAW data, as the ground state did."}, "notes": ["The gradients are for atoms at rest. Vzz is the tensor's principal value of largest size. A coupling is the size of eQVzz/h, for the isotope's tabulated quadrupole moment Q (Stone, IAEA, INDC(NDS)-0833, 2021).", "The gradients are those of the magnetic state, whose order, uneven filling of the orbitals or slight distortion can give a site a gradient or an asymmetry that the structure's symmetry forbids. Where it makes a site's atoms differ, the largest is given. An NQR line leaves out the hyperfine field of that order, which would split it.", "The remaining notes are on the crystal's structure and ground state.", "r²SCAN can give a metal moments that are too large, or that the real one lacks, and can choose the wrong order."], "caution": "Some of these results are doubtful; see the notes after them.", "values": {"sites": {"Ba": {"Vzz_1e21_V_per_m2": -7.27, "asymmetry": 0.32, "Vzz_axis": "at 25° to its shortest bond (to Ni)", "isotope": "137Ba", "quadrupole_coupling_size_MHz": 41.5, "highest_NQR_line_MHz": 21.1}, "Ni": {"Vzz_1e21_V_per_m2": -0.67, "asymmetry": 0.0, "isotope": "61Ni", "quadrupole_coupling_size_MHz": 2.62, "highest_NQR_line_MHz": 1.31}, "Pd": {"Vzz_1e21_V_per_m2": null}}}, "structure": {"cell": {"a": 7.812, "c": 14.953}, "sites": [["Ba", "12i", 0.0099, 0.3306, 0.1229], ["Ni", "2b", 0, 0, 0], ["Pd", "2c", "1/3", "2/3", 0.25]], "relaxed_in": "r²SCAN", "starting_structure": "a calculated one from the Alexandria database"}, "ground_state": {"method": "r²SCAN", "program": "our DFT code", "energy_above_hull_meV_per_atom": null, "magnetic_order": "ferromagnetic"}, "notes_on_the_results": {"notes": ["In 10²¹ V/m², Vzz comes out as −0.07 (asymmetry 0.00) at Pd. That isn't given as a value, since it changes much with the k-points.", "The gradient at Ni is less sure than the known error says. In our repeats of gradients over 0.3 × 10²¹ V/m² that passed our other checks, our DFT code's and VASP's sizes differed by over a quarter at 17 of 48 sites of Ni, against 4% of the sites of most other elements.", "At Ni, a coarser mesh of k-points may change the gradient by up to a quarter, or by 0.04 × 10²¹ V/m² where it is small.", "The remaining notes are on the crystal's structure and ground state.", "We don't give the energy above the hull, which is in doubt."]}, "run_times": {"this_property": ["Our DFT code, r²SCAN single point with electric field gradients (16 atoms, 320 k-points, spin-polarised): 2.7 min on 16 vCPUs (Intel Xeon).", "Our DFT code, r²SCAN single point with electric field gradients on a coarser k-mesh as a check (16 atoms, 150 k-points, spin-polarised): 2.9 min on 16 vCPUs (Intel Xeon).", "Together these used 89 vCPU-minutes."]}}